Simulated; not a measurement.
{"series": "Scattering at RuAl(110), with roughness on the atoms' scale", "what_changes": "the roughness", "about": "These values are gathered from the members' own records, and the series may have further members that aren't given here. A pair of members is compared in the methods that have both. The methods disagree on it if two put it in opposite orders, each by more than any stated margin, and it's otherwise too close to tell if one is within that margin. Signs are counted likewise. A percentage is null where the mean size is within the margin. Agreement between methods doesn't show that they're right.", "quantities": [{"quantity": "drift_lost", "methods_and_checks": ["Plane-wave PAW DFT in the DFT code gave the probabilities with which the face reflects each Bloch state at the Fermi level of a half-infinite crystal into each other one. Boltzmann's equation then gave what that costs a current along the face, with the crystal's own band velocities and one mean free path for all states. Nothing is fitted. Structures were relaxed in r²SCAN (with rVV10 under a sheet), in cells about 1 nm wide, but for steps and ordered layers. A learned potential first relaxed any defects and roughness, and annealed or melted any cover that was laid at random, which may have ordered. All methods share those structures. Faces and their endings were chosen by their geometry, and not by their energies. drift_lost is 0 for a face that keeps every electron's velocity along it, and 1 for a diffuse one, and it passes 1 where electrons are turned back. One minus it is the specularity that gives a thick film the same resistivity under Fuchs' boundary condition on this crystal's own Fermi surface. That isn't the one that the free-electron formula would fit, nor the share that keeps its wavevector. The added resistivity times the thickness is for one such face on a film that is much thicker than the mean free path, and doesn't depend on that path. Both are means over the current's directions in the face, unless one is named. A point defect's cross-section is the rise in drift_lost over the flat bare face's, times the area for each defect. The atoms are frozen. Left out are roughness on scales beyond the cell, any conduction by surface states or by a covering layer itself, collisions while an electron lingers at the face, and a thin film's own quantised bands. This method missed its lab check. The main method differed from 14 measured rises in resistivity of thin single-crystal films, of 6 elemental metals, by a factor of 1.8 on average (all too low), with a guessed roughness or cover and the other face diffuse. In the one magnet it was over fourfold too low. It differed from 12 measured effects of covering or roughening a face by a factor of 2.0 on average, and on differences between one metal's covers did hardly better than predicting none. Nearly all of those measurements are from one laboratory. No compound has a firm check. Earlier calculations of scattering at faces missed too. For adsorbates in eight small cells, a cutoff of 570 eV, a thicker slab and a denser self-consistent mesh each moved drift_lost by at most 1.5%, four times the summed k-points by at most 3% (but one bare face's by 7%), and a deeper and finer relaxation by at most 6%. Cells 1.5 times as wide moved it by at most 3% for four rough faces and by +13% for an oxidised one, and raised four lone adsorbates' cross-sections by 0 to 23%. A smearing of 0.2 eV can itself change a face's reflections. Quantum wave packets, in tight-binding models fitted to DFT, were run on wide unrelaxed films 4 to 10 nm thick, with a lifetime of 15 fs. Their rise over the bulk's resistivity was the following multiple of this model's for the same finite film: 1.07 to 1.4 for rough Cu(111) and Cu(100), 1.4 to 1.6 for rough Rh(111), 1.6 to 2.4 for rough Mo(100), 0.8 to 0.9 for flat Cu(111), 1.2 to 1.3 for flat Rh(111), and 1.6 to 1.9 for flat Mo(100). On flat Cu(100) they gave a rise of 2 to 4%, where this model gives under 0.5%."], "members": [{"member": "flat and bare", "r²SCAN": 0.411, "PBEsol": 0.419, "LAK": 0.408}, {"member": "a quarter of a further layer, on random sites", "note": "A whole layer of the conductor is 2.11 Å thick. Its two samples' drift_lost differs by 0.07.", "r²SCAN": 0.724, "PBEsol": 0.731, "LAK": 0.733}, {"member": "half of a further layer, on random sites", "note": "A whole layer of the conductor is 2.11 Å thick. Its own record has a doubt.", "r²SCAN": 0.77, "PBEsol": 0.783, "LAK": 0.772}, {"member": "three quarters of a further layer, on random sites", "note": "A whole layer of the conductor is 2.11 Å thick. Its two samples' drift_lost differs by 0.07.", "r²SCAN": 0.804, "PBEsol": 0.806, "LAK": 0.819}, {"member": "about half of a further layer, on the sites nearest to one point", "note": "It has one in each 101 Å². A whole layer of the conductor is 2.11 Å thick.", "r²SCAN": 0.747, "PBEsol": 0.749, "LAK": 0.755}, {"member": "about one further layer's atoms, heaped two layers high about one point", "note": "It has one in each 101 Å². A whole layer of the conductor is 2.11 Å thick.", "r²SCAN": 0.807, "PBEsol": 0.814, "LAK": 0.815}, {"member": "half of a further layer, as a strip between two straight steps", "note": "A whole layer of the conductor is 2.11 Å thick. Its steps are about 12.7 Å apart.", "r²SCAN": 0.64, "PBEsol": 0.645, "LAK": 0.641}], "agreement": {"margin": 0.02, "all methods": {"on_each_member's_sign": {"agree": 7, "disagree": 0}, "on_each_pair's_order": {"agree": 18, "disagree": 0, "too_close_to_tell": 3}}, "PBEsol against r²SCAN": {"on_each_member's_sign": {"agree": 7, "disagree": 0}, "on_each_pair's_order": {"agree": 19, "disagree": 0, "too_close_to_tell": 2}, "mean_difference": 0.00629, "mean_absolute_difference_as_percent_of_the_mean_size": 0.9, "mean_absolute_difference_in_changes_between_members_as_percent_of_their_mean_size": 3.0}, "LAK against r²SCAN": {"on_each_member's_sign": {"agree": 7, "disagree": 0}, "on_each_pair's_order": {"agree": 19, "disagree": 0, "too_close_to_tell": 2}, "mean_difference": 0.00571, "mean_absolute_difference_as_percent_of_the_mean_size": 0.9, "mean_absolute_difference_in_changes_between_members_as_percent_of_their_mean_size": 4.9}}}]}